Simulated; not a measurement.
{"formula": "CaCu2F6", "space_group": "I4/mmm", "property": "altermagnetism and spin splitting", "method": {"name": "r²SCAN+U (U = 3 eV on Cu)", "program": "dft", "known_error": "Its classing of a given order agreed with a second analysis for all 137 antiferromagnets in our tests, so it is as sure as the calculated order and structure."}, "notes": ["In the calculated order, spins are opposed in half of the Cu–Cu pairs at 2.99 Å and in all at 4.22 Å. The real crystal's pattern can be another.", "The remaining notes are on the crystal's structure and ground state.", "In our tests on five chlorides and bromides, the gap in r²SCAN with a U was up to 1.5 eV too narrow. We have tested no fluoride, whose gap may be several eV too narrow.", "r²SCAN+U can choose the wrong magnetic order, or give one to a crystal that really has none."], "values": {"is_altermagnet": false, "largest_spin_moment_within_a_sphere_μB": 0.77}, "structure": {"cell": {"a": 4.222, "c": 12.369}, "sites": [["Ca", "2a", 0, 0, 0], ["Cu", "4d", 0, 0.5, 0.25], ["F", "4e", 0, 0, 0.2412], ["F", "8g", 0, 0.5, 0.1011]], "relaxed_in": "r²SCAN+U (U = 3 eV on Cu)", "starting_structure": "a calculated one from the Alexandria database"}, "ground_state": {"method": "r²SCAN+U", "program": "dft", "energy_above_hull_meV_per_atom": 77, "magnetic_order": "antiferromagnetic"}, "notes_on_the_results": {"notes": ["It isn't an altermagnet, since a translation takes one spin's atoms to the other's, which makes the two spins' bands the same at every k-point. None of the orders that were searched is one.", "The remaining notes are on the crystal's structure and ground state.", "Another structure of this formula, one from Alexandria in space group C2/m, lies 32 meV per atom below the crystal."]}}